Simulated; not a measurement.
{"formula": "AcAuAsH", "space_group": "P3m1", "property": "relaxed structure and formation energy", "method": {"name": "r²SCAN", "program": "dft", "known_error": "On compounds other than oxides and halides in our tests, it missed measured formation enthalpies by 0.06 eV per atom and volumes by 1.6% on average."}, "notes": ["A learned potential took the relaxation's first steps, and DFT finished it. No distortion of lower symmetry was looked for, except any that an order of spins or orbitals brings, so the crystal may be unstable against one.", "The values with spin–orbit coupling rest on a further run, with no atom moved. All the others leave it out.", "The hull is built from a list of measured and predicted phases of these elements, in the same method. Most of those were relaxed by a learned potential and then loosely by DFT, which in a few left the potential's cell as it was.", "In our tests the cohesive energies of 22 transition metals missed by 0.4 eV per atom on average, and a compound carries its elements' errors in proportion.", "The formation energy leaves out zero-point energy, which matters with so much hydrogen.", "The formation energy is relative to fcc Ac, fcc Au, black As (not its usual form) and H₂ molecules.", "Our list of phases has no other structure of this formula, so none was compared.", "Actinium has no stable isotope, so this crystal is radioactive."], "caution": "Some of these results are doubtful; see the notes after them.", "structure": {"cell": {"a": 4.458, "c": 4.678}, "sites": [["Ac", "1a", 0, 0, 0], ["Au", "1b", "1/3", "2/3", 0.4584], ["As", "1c", "2/3", "1/3", 0.5782], ["H", "1b", "1/3", "2/3", 0.0676]], "relaxed_in": "r²SCAN", "before_relaxation": {"source": "a calculated one from the Alexandria database", "space_group": "P3m1", "cell": {"a": 4.48, "c": 4.658}, "sites": [["Ac", "1a", 0, 0, 0], ["Au", "1b", "1/3", "2/3", 0.4568], ["As", "1c", "2/3", "1/3", 0.5823], ["H", "1b", "1/3", "2/3", 0.0612]]}}, "values": {"formation_energy_eV_per_atom": -0.901, "energy_above_hull_meV_per_atom": 0, "cohesive_energy_eV_per_atom": 3.94, "band_gap_eV": 0.15, "gap_is_direct": false, "least_direct_gap_eV": 0.58, "density_g_per_cm3": 10.31, "volume_Å3_per_atom": 20.13, "magnetic_order": "none", "formation_energy_with_spin_orbit_eV_per_atom": -0.906, "band_gap_with_spin_orbit_eV": 0.12, "least_direct_gap_with_spin_orbit_eV": 0.55, "dimensions_of_bonding": 3, "is_polar": true, "nearest_neighbours_Å": {"Au–H": 1.83, "Ac–H": 2.59, "Au–As": 2.63}, "neighbours": {"Ac": "3 H at 2.59 Å, 3 As at 3.24 Å and 3 Au at 3.35 Å [3 more As at 3.73 Å]", "Au": "1 H at 1.83 Å, 3 As at 2.63 Å and 3 Ac at 3.35 Å [AuHAs₃ tetrahedron, angles 102 to 116°]", "As": "3 Au at 2.63 Å and 3 Ac at 3.24 Å", "H": "1 Au at 1.83 Å and 3 Ac at 2.59 Å"}, "lowest_mixture_of_other_formulas": [{"formula": "AcAs", "space_group": "Fm-3m", "share_of_atoms": 0.286, "formation_energy_eV_per_atom": -1.782, "structure_is_by_analogy": true}, {"formula": "AcAu6", "space_group": "C2/c", "share_of_atoms": 0.25, "formation_energy_eV_per_atom": -0.486, "structure_is_by_analogy": true}, {"formula": "H2", "share_of_atoms": 0.25}, {"formula": "Ac2AuAs3", "space_group": "Pnma", "share_of_atoms": 0.214, "formation_energy_eV_per_atom": -1.224, "structure_is_by_analogy": true}], "energy_above_that_mixture_meV_per_atom": -8}, "notes_on_the_results": {"notes": ["With a gap as narrow as this crystal's, r²SCAN can put the wrong valley lowest, as it does in Ge.", "Through its 3 As and 3 H, Ac shares edges with 6 Ac and 3 Au, and corners with 6 Au. Through its 3 As and 1 H, Au shares edges with 3 Ac, and corners with 6 Ac and 6 Au (Au–As–Au 116°).", "The relaxed crystal is itself among the listed phases, one from Alexandria.", "No moments survive from a start with parallel spins.", "The band gap is indirect, from A to Γ. The least direct gap lies at A.", "In r²SCAN, a gap as narrow as this crystal's is often half the real one, or less."]}, "run_times": {"relaxation_and_ground_state": ["The learned potential PET-MAD, first guess at the structure, which DFT may not use (4 atoms): 12 s on 4 vCPUs (Intel Xeon).", "r²SCAN single point, 6 runs (4 atoms): from 6 s (144 k-points, light settings) to 14 s (5×5×5 k-mesh, spin-polarised) on 4 vCPUs, summing to 63 s.", "r²SCAN relaxation (4 atoms, 486 k-points, 8 steps): 75 s on 4 vCPUs (Intel Xeon).", "r²SCAN single point with band energies, 2 runs (4 atoms, 336 k-points): 13 s (bands at 7 k-points) and 23 s (bands at 162 k-points) on 4 vCPUs (AMD EPYC).", "r²SCAN+SOC single point with band energies (4 atoms, 144 k-points, bands at 8 k-points): 32 s on 4 vCPUs (AMD EPYC).", "Together these used 15 vCPU-minutes."]}}